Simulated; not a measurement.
{"formula": "RbK2TlBr6", "space_group": "R3", "property": "effective masses", "method": {"name": "r²SCAN+rVV10 without spin–orbit coupling or phonons, as the bare bands' conductivity masses, averaged over each edge's carriers at 300 K", "program": "The DFT code and BoltzTraP2 26.3.1", "known_error": "We have no test on bands as narrow as its holes', whose masses depend strongly on the functional, and whose real carriers often hop as small polarons, while in our tests the electrons' masses of 12 semiconductors were 8% off HSE06's."}, "notes": ["A carrier's mass is the harmonic mean over directions.", "The distance to the next band is the least at one k-point, among the states within 0.1 eV of the edge.", "A density-of-states mass gives the effective density of states at 300 K, and can lie under the conductivity mass where a band isn't parabolic.", "Spin–orbit coupling on its heavy atoms can change the masses markedly.", "Coordinates of k are in the reciprocal axes of the conventional cell.", "The remaining notes are on the crystal's structure and ground state.", "The gap of a halide in r²SCAN+rVV10 is typically 25 to 35% too narrow, by our tests."], "structure": {"cell": {"a": 8.068, "c": 20.17}, "sites": [["Rb", "3a", 0, 0, 0], ["K", "3a", 0, 0, 0.2065], ["K", "3a", 0, 0, 0.7217], ["Tl", "3a", 0, 0, 0.5123], ["Br", "9b", 0.0045, 0.7302, 0.5966], ["Br", "9b", 0.0675, 0.3626, 0.104]], "relaxed_in": "r²SCAN+rVV10", "starting_structure": "a calculated one from the Alexandria database"}, "values": {"electron_mass_mₑ": 1.3, "electron_masses_by_direction_mₑ": {"in the ab plane": 1.4, "along c": 1.1}, "electron_density_of_states_mass_mₑ": 1.1, "effective_density_of_conduction_states_at_300_K_per_cm3": 2.8e+19, "conduction_bottom_at": "Γ", "distance_to_the_next_conduction_band_eV": 3.45, "hole_mass_mₑ": 21, "hole_masses_by_direction_mₑ": {"in the ab plane": 20, "along c": 24}, "hole_density_of_states_mass_mₑ": 26, "effective_density_of_valence_states_at_300_K_per_cm3": 3.3e+21, "valence_top_at": "near k = (0.6, −0.13, 0.13)", "distance_to_the_next_valence_band_eV": 0.0}, "ground_state": {"method": "r²SCAN+rVV10", "program": "dft", "energy_above_hull_meV_per_atom": 45, "magnetic_order": "none"}, "run_times": {"this_property": ["r²SCAN+rVV10 single point with band energies, 2 runs (10 atoms, 3×3×3 k-mesh): 5 s (bands at 1 k-point) and 11 s (bands at 23 k-points) on 4 vCPUs (AMD EPYC).", "r²SCAN+rVV10 single point with band energies, 4 runs (10 atoms, 3×3×3 k-mesh): from 7 s (bands at 178 k-points) to 28 s (bands at 320 k-points) on 16 vCPUs, summing to 52 s.", "BoltzTraP2, band interpolation and Boltzmann transport (10 atoms, 12 bands, 239 irreducible k-points): 6 s on 4 vCPUs (AMD EPYC).", "Together these used 15 vCPU-minutes."]}}